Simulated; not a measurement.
{"formula": "Ba2IrPtN", "space_group": "P4/mmm", "property": "optical response and colour of a metal", "method": {"name": "r²SCAN+rVV10", "program": "dft", "known_error": "In our tests on 21 metals, its reflectance near 633 nm missed the measured one by 4 percentage points in the median, but by 19 to 28 in copper, TiN and AuAl₂, and in an earlier test by 38 in VN."}, "notes": ["The spectrum is that of independent particles, without local fields or spin–orbit coupling. The free electrons' damping isn't calculated, but taken as 0.1 eV. The transitions between bands are smeared by 0.1 eV, and their lifetimes, which would smooth peaks and dips, are left out.", "A reflectance is a flat surface's at normal incidence, and the colour is that of its mirror reflection in daylight. They and ε are means over polarisations. The film is free-standing and has that mean ε, and the sunlight is AM1.5G. The sphere is far smaller than the wavelength, and a value for a range is a mean over photon energy. The dip is the lowest clear local minimum from 390 to 750 nm, and its place is only rough.", "The lowest plasmon is taken as the first energy at which ε₁ rises through zero with an ε₂ under 2, or under 5 if that zero is sharp. The strongest peak of energy loss can lie far higher. Over 8 eV ε₁ often grazes zero, so the plasmon can be many eV wide, and another zero could have counted. Its energy hasn't been tested against measurement."], "caution": "Some of these results are doubtful; see the notes after them.", "structure": {"cell": {"a": 5.681, "c": 3.725}, "sites": [["Ba", "2e", 0, 0.5, 0.5], ["Ir", "1a", 0, 0, 0], ["Pt", "1c", 0.5, 0.5, 0], ["N", "1b", 0, 0, 0.5]], "relaxed_in": "r²SCAN+rVV10", "starting_structure": "a calculated one from the Alexandria database"}, "values": {"unscreened_plasma_energy_of_free_electrons_eV": 3.91, "least_unscreened_plasma_energy_over_polarisations_eV": 0.94, "polarisation_of_plasmon_and_onset": "along c", "lowest_plasmon_eV": 11.22, "interband_onset_eV": null, "reflectance_percent": {"450 nm": 44, "550 nm": 45, "633 nm": 46, "650 nm": 46}, "permittivity_at_633_nm": {"ε1": 3.1, "ε2": 13}, "dip_in_reflectance": {"wavelength_nm": 480, "reflectance_percent": 43}, "interband_ε2": {"0.5 eV": 6.0, "0.75 eV": 6.9, "1 eV": 14, "1.25 eV": 14, "1.5 eV": 13, "2 eV": 12, "3 eV": 11, "5 eV": 4.5}, "colour_CIELAB": {"L*": 73, "a*": 1, "b*": 1, "C*": 2}, "sunlight_absorbed_by_an_opaque_piece_percent": 51, "daylight_through_a_10_nm_film_percent": 38, "width_of_hyperbolic_range_eV": 0.73, "absorption_of_a_small_sphere_in_water_um2_per_um3": {"400 to 700 nm": 18, "700 to 1350 nm": 5.5}, "mean_interband_ε2_from_800_to_2500_nm": 11}, "ground_state": {"method": "r²SCAN+rVV10", "program": "dft", "energy_above_hull_meV_per_atom": 76, "magnetic_order": "none"}, "notes_on_the_results": {"notes": ["The free electrons' plasma energy is 3.91 eV (0.9 across c and 6.6 along c). The plasmon is given for light polarised along c, where the crystal conducts best. That polarisation's ε₁ first rises through zero at 5.20 eV, but with an ε₂ of 3.6 that is too damped to count as a plasmon. With such a loss a zero counts only if its width is under a fifth of its energy, and this one's width is 3.64 eV. The lowest zero that is sharp, or has little loss, is the plasmon at 11.22 eV.", "Up to 8 eV, the mean ε₂ of the transitions between bands has local peaks of 15 at 1.1 eV and 12 at 2.9 eV. For light polarised along c, the ε₂ of the transitions between bands is already over 1 at 0.3 eV, the lowest energy that is looked at, so no onset is given. A clear window, in which it stays under 1 just above the plasmon, is looked for only where the plasmon lies under 5 eV.", "At 633 nm, by axis, ε is 8.1 + 12i across c and −6.7 + 14i along c. Depending on the polarisation, it reflects 40% across c and 59% along c, a contrast of 20 points by the unrounded values.", "The absorption of a small sphere of it in water has no strong, clear peak between 0.5 and 5 eV, but rises to 74 μm² per μm³ by 5 eV. The sphere's plasmon needs ε₁ near −3.5 and a small ε₂.", "From 0.33 eV to 1.06 eV the crystal is hyperbolic: ε₁ is negative for one polarisation and positive for another, and in both larger in size than ε₂. The loss matters least at 0.56 eV, where ε is 17 + 2.4i across c and −121 + 38i along c. Its lower end is set by the positive ε₁, and just beyond it ε is 6.1 + 6.2i across c. Its upper end is set by the positive ε₁, and just beyond it ε is 17 + 17i across c.", "Its free electrons move almost only along one direction. Such a metal often opens a gap by a Peierls distortion, which needs a larger cell or less symmetry than the relaxation allows."]}, "run_times": {"this_property": ["r²SCAN+rVV10 single point with independent-particle optics (5 atoms, 504 k-points, 252-point k-mesh for the optics, 86 bands, k·p interpolation between the k-points): 45 s on 4 vCPUs (AMD EPYC)."]}}